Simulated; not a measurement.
{"formula": "Ca2CuZn2As3", "space_group": "P6_3/mmc", "property": "Bader charges", "method": {"name": "r²SCAN, with Bader's analysis of the density", "program": "our DFT code", "known_error": "In our tests on over 100 crystals, our DFT code's and VASP's mean charges of an element differed by 0.01 e in the median, and by about 0.3 e at most, in perchlorates, where our DFT code's match a calculation with all the electrons."}, "notes": ["A Bader charge is not an oxidation state: in a salt it's usually smaller, and in an alloy it also counts how the atoms share the space.", "Our own script averages the atoms' charges, and gives any maximum of the density on a bond between two like atoms of a non-metal or metalloid to those atoms."], "caution": "The crystal's structure or ground state is in some doubt; see the notes after the results.", "structure": {"cell": {"a": 4.153, "c": 21.88}, "sites": [["Ca", "4e", 0, 0, 0.1595], ["Cu", "2c", "1/3", "2/3", 0.25], ["Zn", "4f", "1/3", "2/3", 0.542], ["As", "2d", "1/3", "2/3", 0.75], ["As", "4f", "1/3", "2/3", 0.0766]], "relaxed_in": "r²SCAN", "starting_structure": "a calculated one, made by putting other elements into a structure from the Materials Project or the Crystallography Open Database and relaxing it with the learned potential PET-OMat"}, "values": {"mean_charges_e": {"Ca": 1.44, "Cu": -0.13, "Zn": 0.56, "As": -1.29}, "mean_basin_volumes_Å3": {"Ca": 13.8, "Cu": 16.9, "Zn": 15.2, "As": 29.6}}, "ground_state": {"method": "r²SCAN", "program": "our DFT code", "energy_above_hull_meV_per_atom": 0, "magnetic_order": "none"}, "notes_on_the_results": {"notes": ["The remaining notes are on the crystal's structure and ground state.", "In r²SCAN, a gap as narrow as this crystal's is often half the real one, or less."]}, "run_times": {"this_property": ["Our DFT code, r²SCAN single point with Bader charges (16 atoms, 162 k-points): 33 s on 4 vCPUs (AMD EPYC)."]}}